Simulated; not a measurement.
{"formula": "CePtZn", "space_group": "Pnma", "property": "surface energy and work function", "of": {"face": "(1 0 0)", "termination": "Ce, with Zn at 0.81 Å beneath it as cut"}, "method": {"name": "r²SCAN on a slab", "program": "dft"}, "notes": ["The cut breaks 17.1 Ce–Zn (3.17 to 3.44 Å), 11.4 Ce–Ce (3.64 to 3.83 Å), 11.4 Ce–Pt (3.09 Å), 5.7 Pt–Zn (2.73 Å) and 5.7 Zn–Zn (3.20 Å) bonds per nm², for the two new faces together.", "The slab is bare and stoichiometric. A learned potential (PET-OMat) chose its cut and starting positions, from which r²SCAN relaxed it.", "The values leave out spin–orbit coupling.", "The remaining notes are on the crystal's structure and ground state.", "r²SCAN leaves the 4f electron of trivalent Ce at the Fermi level, which can make an insulator a metal. A partly filled 4f shell has several states in r²SCAN, and a calculation can end in one that is up to 0.1 eV per atom above the lowest.", "r²SCAN can give a metal moments that are too large, or that the real one lacks, and can choose the wrong order."], "caution": "Some of these results are doubtful; see the notes after them.", "structure": {"cell": {"a": 7.047, "b": 4.337, "c": 8.084}, "sites": [["Ce", "4c", 0.0327, 0.25, 0.1934], ["Pt", "4c", 0.2642, 0.25, 0.8889], ["Zn", "4c", 0.1477, 0.25, 0.5675]], "relaxed_in": "r²SCAN", "starting_structure": "a calculated one from the Materials Project", "slab": {"atoms": 24, "thickness_A": 14.1, "surface_cell": {"a": 4.34, "b": 8.08, "gamma": 90.0}}}, "values": {"surface_energy_J_per_m2": null, "work_function_eV": null}, "ground_state": {"method": "r²SCAN", "program": "dft", "energy_above_hull_meV_per_atom": 0, "magnetic_order": "ferromagnetic", "kind_of_order_is_decided_in_this_method": false}, "notes_on_the_results": {"notes": ["The slab, or the cell that it's set against, may not have kept the crystal's state of spins and orbitals. So its figures are unreliable, and none is given as a value.", "The remaining notes are on the crystal's structure and ground state.", "Learned potentials relaxed some other structures of this formula and put them higher, and DFT didn't calculate them, so one may still be lower.", "The magnetic order is undecided, since the lowest states are too close to rank with confidence."], "on_the_method": {"known_error": "None applies, since it gives no value."}}, "run_times": {"this_property": ["The learned potential PET-OMat, first guess at the structure, which DFT may not use (12 atoms): 16 s on 4 vCPUs (AMD EPYC).", "The learned potential PET-OMat, screening and relaxations of candidate slabs, 3 runs (at most 96 atoms): from 41 s (1 face) to 3.5 min (13 faces) on 16 vCPUs (AMD EPYC), summing to 4.9 min.", "r²SCAN relaxation in a fixed cell, with its SCF unconverged, 4 runs (spin-polarised, cell with vacuum): from 5.8 min (24 atoms, 45 k-points) to 29 min (48 atoms, 20 k-points) on 16 vCPUs, summing to 61 min.", "r²SCAN relaxation in a fixed cell, 4 runs (spin-polarised, cell with vacuum): from 44 min (24 atoms, 54 k-points, 6 steps) to 3.0 h (48 atoms, 20 k-points, 5 steps) on 32 vCPUs, summing to 6.1 h.", "r²SCAN single point, with its SCF unconverged, 4 runs (spin-polarised, cell with vacuum): from 19 min (24 atoms, 91 k-points) to 51 min (48 atoms, 35 k-points) on 16 vCPUs, summing to 2.1 h.", "r²SCAN single point, 4 runs (spin-polarised, cell with vacuum): from 69 min (24 atoms, 104 k-points) to 3.0 h (48 atoms, 35 k-points) on 32 vCPUs (Intel Xeon), summing to 7.0 h.", "r²SCAN single point, 3 runs (12 atoms, spin-polarised): from 8.4 min (936 k-points) to 8.9 min (840 k-points) on 16 vCPUs, summing to 26 min.", "Together these used 478 vCPU-hours.", "These runs were for 4 cuts of its faces together."]}}